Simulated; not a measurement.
{"formula": "Ag2MgSiS4", "space_group": "I-4", "property": "surface energy and band edges", "of": {"face": "(0 0 1)", "terminations": ["Ag (out of AgMg), with 2 S at 1.43 Å beneath it as cut", "Mg (out of AgMg), with 2 S at 1.43 Å beneath it as cut"]}, "method": {"name": "r²SCAN on a slab", "program": "dft"}, "notes": ["The cut shares one plane's atoms unevenly between the two sides, and a face that ends in a whole plane can have very different values.", "The cut breaks 6.1 Ag–S (2.54 Å) and 6.1 Mg–S (2.44 Å) bonds per nm², for the two new faces together.", "The slab's two sides differ, so its energy and stress are their means, and any pair of numbers is in the order of the terminations.", "The slab is bare and stoichiometric. A learned potential (PET-OMat) chose its cut.", "The remaining notes are on the crystal's structure and ground state.", "r²SCAN puts Cu's and Ag's filled d levels too high, so such a compound's gap is typically 0.6 to 1.1 eV too narrow, and can close."], "caution": "Some of these results are doubtful; see the notes after them.", "values": {"mean_surface_energy_J_per_m2": null, "ionisation_energy_eV": null, "electron_affinity_eV": null}, "structure": {"cell": {"a": 5.714, "c": 10.617}, "sites": [["Ag", "2a", 0, 0, 0], ["Ag", "2c", 0, 0.5, 0.25], ["Mg", "2b", 0, 0, 0.5], ["Si", "2d", 0, 0.5, 0.75], ["S", "8g", 0.2088, 0.276, 0.6348]], "relaxed_in": "r²SCAN", "starting_structure": "a calculated one from the Alexandria database", "slab": {"atoms": 32, "thickness_A": 21.2, "surface_cell": {"a": 5.71, "b": 5.71, "gamma": 90.0}}}, "ground_state": {"method": "r²SCAN", "program": "dft", "energy_above_hull_meV_per_atom": 6, "magnetic_order": "none"}, "notes_on_the_results": {"notes": ["As cut, the slab has an electric field inside, from a polar cut or from charge that passes between its sides, and it wasn't relaxed. Another termination of this face needn't have one. Such a field tilts a slab's levels, and makes its energy depend on its thickness. So its figures are unreliable, and none is given as a value."], "on_the_method": {"known_error": "None applies, since it gives no value."}}, "run_times": {"this_property": ["The learned potential PET-OMat, first guess at the structure, which DFT may not use (8 atoms): 11 s on 4 vCPUs (AMD EPYC).", "The learned potential PET-OMat, screening and relaxations of candidate slabs, 5 runs (at most 128 atoms): from 60 s (1 face) to 5.8 min (14 faces) on 16 vCPUs, summing to 13 min.", "r²SCAN single point, 24 runs: from 16 s (48 atoms, 4 k-points, cell with vacuum) to 8.3 min (128 atoms, 30 k-points, cell with vacuum) on 16 vCPUs (AMD EPYC), summing to 30 min.", "r²SCAN single point, 9 runs: from 6 s (8 atoms, 60 k-points) to 19 s (32 atoms, 4 k-points, cell with vacuum) on 4 vCPUs, summing to 1.9 min.", "r²SCAN relaxation in a fixed cell, 4 runs (cell with vacuum): from 24 s (32 atoms, 6 k-points, 6 steps) to 87 s (80 atoms, 4 k-points, 8 steps) on 16 vCPUs (AMD EPYC), summing to 3.6 min.", "r²SCAN single point with band energies, 2 runs (cell with vacuum): 45 s (48 atoms, 9 k-points, bands at 20 k-points) and 2.5 min (80 atoms, 6 k-points, bands at 14 k-points) on 16 vCPUs (AMD EPYC).", "r²SCAN single point with band energies (8 atoms, 4×4×4 k-mesh, bands at 1 k-point): 8 s on 4 vCPUs (Intel Xeon).", "HSE06 single point with band energies (8 atoms, 4×4×4 k-mesh, bands at 1 k-point): 19 s on 16 vCPUs (AMD EPYC).", "HSE06 single point, 2 runs (4 k-points, cell with vacuum): 6.4 min (32 atoms) and 25 min (48 atoms) on 16 vCPUs.", "Together these used 22 vCPU-hours.", "These runs were for 8 cuts of its faces together."]}}